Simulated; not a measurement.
{"material": "amorphous Ni₇₄B₂₆", "nominal_atomic_percent": {"B": 26.0, "Ni": 74.0}, "how_its_cells_were_made": "The learned potential PET-MAD-S 1.6 cooled 6 melts of about 100 atoms (starting temperature 2300 to 2700 K) at 64 to 73 K/ps, with its pressure corrected to DFT's, to 45% of their starting temperature, and then to 300 K in a few ps. VASP, in r²SCAN at one k-point, with collinear spin from a ferromagnetic start, then relaxed each glass's atoms and volume at 0 K. So fast a quench leaves more disorder than a real glass has, and the composition may really crystallise or unmix.", "cell": "Number 4 of 6. One cell's values scatter about the glass's.", "atoms_in_the_cell": {"B": 26, "Ni": 74}, "structure": {"method": "A learned potential's quench, relaxed in r²SCAN by VASP.", "cubic_cell_side_angstrom": 9.772, "positions_angstrom": {"B": [[5.0, 1.55, 8.02], [5.52, 1.27, 0.41], [3.83, 0.42, 3.19], [1.3, 4.43, 0.32], [5.29, 6.82, 3.72], [7.25, 4.29, 5.91], [7.98, 8.2, 5.09], [2.5, 5.25, 5.38], [9.29, 0.91, 4.46], [7.76, 7.62, 1.83], [6.4, 8.33, 8.15], [4.22, 3.97, 2.82], [4.67, 4.85, 8.77], [9.18, 6.99, 7.32], [7.55, 3.71, 8.68], [3.18, 9.22, 0.35], [0.44, 3.07, 6.62], [0.12, 5.62, 3.4], [2.42, 3.28, 9.26], [2.69, 1.24, 5.62], [9.72, 0.53, 8.04], [1.48, 2.42, 2.46], [8.52, 9.24, 1.72], [1.74, 7.56, 0.23], [7.57, 3.94, 2.22], [6.63, 1.37, 5.34]], "Ni": [[4.13, 9.75, 5.09], [6.04, 5.76, 5.39], [9.75, 3.82, 2.27], [9.44, 7.91, 0.57], [3.36, 2.3, 3.64], [6.33, 4.98, 7.66], [3.31, 0.43, 7.37], [5.84, 0.19, 6.79], [1.76, 8.45, 1.98], [5.97, 8.38, 4.82], [1.35, 4.32, 7.87], [1.43, 9.65, 9.47], [5.68, 3.06, 9.28], [7.02, 0.78, 1.61], [0.09, 0.73, 2.48], [3.67, 7.4, 0.89], [4.78, 9.56, 1.56], [9.47, 7.74, 2.97], [3.8, 3.29, 7.87], [1.61, 1.91, 8.06], [2.82, 5.53, 9.38], [7.24, 7.31, 6.7], [8.73, 4.84, 7.17], [3.59, 1.56, 9.58], [1.61, 6.81, 4.09], [0.83, 2.39, 0.51], [8.37, 8.79, 8.24], [5.86, 7.01, 1.77], [3.67, 5.93, 2.81], [6.92, 8.59, 0.34], [6.24, 3.2, 4.61], [2.4, 8.51, 5.85], [2.38, 3.17, 5.94], [3.77, 8.23, 3.28], [2.85, 7.86, 8.35], [2.81, 3.47, 1.42], [5.67, 2.81, 1.96], [8.02, 2.23, 3.23], [7.95, 2.72, 0.67], [1.49, 6.45, 6.6], [8.99, 2.4, 8.07], [9.2, 4.52, 9.62], [9.0, 0.62, 0.16], [3.82, 6.79, 5.12], [0.73, 8.59, 7.39], [4.18, 4.38, 4.78], [8.5, 5.81, 1.81], [3.78, 5.58, 7.11], [2.02, 4.42, 3.5], [8.2, 4.64, 4.06], [4.65, 4.92, 0.97], [6.67, 2.6, 7.05], [0.56, 4.6, 5.32], [8.13, 0.26, 6.11], [6.85, 4.87, 0.45], [2.52, 0.9, 1.77], [7.34, 6.92, 3.67], [7.85, 9.55, 3.64], [5.71, 1.02, 3.61], [9.11, 6.58, 5.31], [4.57, 2.12, 5.91], [1.28, 6.01, 1.6], [0.77, 2.43, 4.23], [5.35, 6.75, 9.05], [5.99, 4.97, 2.99], [7.9, 6.54, 8.93], [0.71, 1.02, 6.15], [6.92, 0.95, 8.81], [4.79, 7.88, 6.94], [0.63, 6.42, 8.81], [4.86, 9.3, 8.98], [0.15, 8.78, 5.0], [1.93, 0.27, 4.03], [8.55, 2.69, 5.57]]}}, "density": {"method": "The volume that VASP's r²SCAN gave after the learned potential's quench.", "known_error": "Against 31 measured amorphous metals it was 3% high on average, and its root-mean-square error in a change was 9%.", "g_per_cm3": 8.23}}